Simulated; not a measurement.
{"formula": "HgIn4P4S", "space_group": "R3m", "property": "point defect", "of": {"defect": "F on S's site"}, "method": {"name": "HSE06 supercell at one k-point, with the atoms held where r²SCAN+rVV10 left them after a search in PBEsol, and corrected for its size", "program": "VASP 6.6.1, with our DFT code for the band gap and the permittivities, and pydefect 0.10.1 for the correction"}, "notes": ["Charges from +1 to −1 were calculated, in a supercell of 70 atoms whose images lie 11.0 Å apart. There, at one mean-value k-point, away from Γ, VASP relaxed twelve defect structures with PBEsol, and then, with r²SCAN+rVV10, the best at each charge that the defect held. A relaxation stops, often at its first step in the second functional, once it is predicted to gain under 4 meV more in the first or 8 meV in the second, and that gain is counted. One that runs out of steps may have up to 50 meV left. The size correction (after Kumagai and Oba) uses a static permittivity of 13.1 to 15.1 by axis.", "Only the nearest neighbours are listed, so longer bonds may be left out.", "A shallow level's depth isn't the hybrid's own, since the model takes its mass and permittivity from the study in r²SCAN.", "The remaining notes are on the crystal's structure and ground state.", "Without spin–orbit coupling, a narrow gap in r²SCAN+rVV10 of a compound of Sb, Te, Hg or Tl can be too wide as well as too narrow."], "values": {"host_band_gap_eV": 1.17, "stable_charges": [1, 0], "transition_levels": [{"charges": "+1/0", "above_valence_band_eV": 1.17, "below_conduction_band_eV": 0.0, "kind": "shallow donor"}]}, "structure": {"cell": {"a": 4.158, "c": 51.099}, "sites": [["Hg", "3a", 0, 0, 0], ["In", "3a", 0, 0, 0.1974], ["In", "3a", 0, 0, 0.3976], ["In", "3a", 0, 0, 0.5969], ["In", "3a", 0, 0, 0.7975], ["P", "3a", 0, 0, 0.0481], ["P", "3a", 0, 0, 0.2474], ["P", "3a", 0, 0, 0.4477], ["P", "3a", 0, 0, 0.8475], ["S", "3a", 0, 0, 0.6455]], "relaxed_in": "r²SCAN+rVV10", "starting_structure": "a calculated one, made by putting other elements into a structure from the Materials Project or the Crystallography Open Database and relaxing it with the learned potential PET-OMat"}, "ground_state": {"method": "r²SCAN+rVV10", "program": "our DFT code", "energy_above_hull_meV_per_atom": 26, "magnetic_order": "none"}, "notes_on_the_results": {"notes": ["VASP then ran HSE06 on three of the defect's structures and on the perfect cell, with the atoms held. Those are the states that were stable in r²SCAN or might become so, and the hybrid hasn't tested any other charge. The valence-band top is the perfect cell's highest level, moved by r²SCAN's step from its k-point to the true top, and the gap of 1.2 eV is HSE06's by our DFT code. These values leave out spin–orbit coupling, which narrows the ground state's gap by 0.04 eV.", "As the Fermi level rises through the gap, the defect's charge goes from +1 to 0. (+1/0) is shallow: no deeper state of its electron was found, and a hydrogen-like model with a calculated band mass of 0.098 free-electron masses binds it by under 0.01 eV. No negative state was found to be stable in the gap (though the crossing (+1/−1) lies only 0.24 eV inside the conduction band).", "Counting from the valence-band top, the study from r²SCAN+rVV10's energies, in the same gap, has (+1/−1) at 1.14 eV.", "At a charge of +1, it has 1 In at 2.08 Å, where S had 1 In at 2.48 Å and 3 Hg at 2.63 Å (of which 3 Hg are now 3.09 to 3.13 Å away), and lies 0.3 Å off the site."], "on_the_method": {"known_error": "Twenty donors' levels were 0.13 eV from measured ones on average, but the eight deeper than 0.1 eV were 0.3 off and the worst 1.2."}}, "run_times": {"this_property": ["Our DFT code, r²SCAN single point, 2 runs (10 atoms): 12 s (49 k-points) and 19 s (196 k-points) on 4 vCPUs (AMD EPYC).", "Our DFT code, r²SCAN single point with band energies, 2 runs (10 atoms, 121 k-points): 11 s (bands at 3 k-points) and 28 s (bands at 72 k-points) on 4 vCPUs (AMD EPYC).", "Our DFT code, HSE06 single point with band energies (10 atoms, 100 k-points, bands at 1 k-point): 29 min on 16 vCPUs (AMD EPYC).", "Our DFT code, r²SCAN single point with band energies (10 atoms, 100 k-points, bands at 4 k-points): 9 s on 4 vCPUs (AMD EPYC).", "Our DFT code, r²SCAN DFPT Γ-point phonons, permittivity and Born charges with their ground state (10 atoms, 121 k-points, 800-point k-mesh for the density and further k-points of its own for the field's response): 1.8 min on 16 vCPUs (AMD EPYC).", "pydefect, finite-size charge corrections, 13 runs: 2 to 4 s each on 4 vCPUs, summing to 38 s.", "Its runs, timed or not, include those on the perfect crystal, and the semilocal search for the defect's structures."]}}